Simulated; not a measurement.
{"formula": "ZnInON", "space_group": "Pca2_1", "property": "band gap under pressure", "method": {"name": "r²SCAN, from cells of slightly less and more volume with the shape and atoms relaxed, at 0 K", "program": "dft", "known_error": "In our tests of r²SCAN on nine mostly stiff crystals without moments, the gap's dE/d ln V was on average 1.0 eV from the measured one and its dE/dP 7 meV per GPa, though a soft crystal's error per GPa can be many times that."}, "notes": ["The remaining notes are on the crystal's structure and ground state.", "The gap of an oxide of Zn, Cd, In or tetravalent Sn in r²SCAN is often half the real one."], "values": {"gap_slope_with_pressure_meV_per_GPa": 16.1, "gap_slope_with_log_volume_eV": -2.21, "least_direct_gap_slope_with_log_volume_eV": -2.21, "hydrostatic_bulk_modulus_GPa": 137}, "structure": {"cell": {"a": 5.875, "b": 6.817, "c": 5.464}, "sites": [["Zn", "4a", 0.0842, 0.1222, 0], ["In", "4a", 0.0801, 0.6324, 0.0019], ["O", "4a", 0.0925, 0.1096, 0.6263], ["N", "4a", 0.0721, 0.6387, 0.6116]], "relaxed_in": "r²SCAN", "starting_structure": "a calculated one from the Open Quantum Materials Database"}, "ground_state": {"method": "r²SCAN", "program": "dft", "energy_above_hull_meV_per_atom": 33, "band_gap_eV": 0.52, "magnetic_order": "none"}, "notes_on_the_results": {"notes": ["With 2% less and more volume (steps of 0.02 in ln V), and the shape and atoms relaxed, the pressure changes by +2.86 and −2.62 GPa, which is a bulk modulus of 137 GPa. Each 1% of volume changes a by 0.35%, b by 0.26% and c by 0.39%.", "The r²SCAN gap changes by +44 meV when squeezed and by −44 meV when stretched, so dE/d ln V is −2.21 eV and dE/dP is 16.1 meV per GPa.", "The gap stays direct, so the least direct gap has nearly the same slope."]}, "run_times": {"this_property": ["r²SCAN relaxation in a fixed cell, 6 runs (16 atoms, 200 k-points): from 15 s (1 step) to 29 s (5 steps) on 16 vCPUs (AMD EPYC), summing to 2.2 min.", "r²SCAN single point with band energies, 2 runs (16 atoms, 120 k-points, bands at 42 k-points): 10 to 11 s each on 16 vCPUs (AMD EPYC).", "r²SCAN single point with band energies (16 atoms, 96 k-points, bands at 42 k-points): 33 s on 4 vCPUs (AMD EPYC).", "Together these used 42 vCPU-minutes."]}}